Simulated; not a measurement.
{"material": "amorphous W₇₉Si₂₁", "nominal_atomic_percent": {"Si": 21.0, "W": 79.0}, "how_its_cells_were_made": "The learned potential PET-MAD-S 1.6 cooled 6 melts of about 100 atoms (starting temperature 3200 to 3500 K) at 35 to 39 K/ps, with its pressure corrected to DFT's, to 45% of their starting temperature, and then to 300 K in a few ps. VASP, in r²SCAN at one k-point, without spin, then relaxed each glass's atoms and volume at 0 K. So fast a quench leaves more disorder than a real glass has, and the composition may really crystallise or unmix.", "cell": "Number 5 of 6. One cell's values scatter about the glass's.", "atoms_in_the_cell": {"Si": 21, "W": 79}, "structure": {"method": "A learned potential's quench, relaxed in r²SCAN by VASP.", "cubic_cell_side_angstrom": 11.575, "positions_angstrom": {"Si": [[11.46, 2.97, 3.37], [11.07, 5.78, 7.6], [3.03, 6.48, 9.28], [10.43, 5.27, 0.62], [7.81, 10.43, 10.72], [0.48, 8.3, 6.64], [5.26, 0.79, 0.69], [5.96, 11.4, 5.28], [4.45, 2.04, 7.32], [0.31, 6.77, 2.64], [2.08, 3.05, 6.29], [5.03, 8.74, 6.44], [1.8, 10.57, 6.16], [7.52, 1.07, 3.83], [3.0, 10.0, 9.18], [9.85, 4.26, 9.1], [10.96, 0.69, 7.56], [6.3, 8.56, 4.49], [4.41, 10.09, 0.9], [6.73, 4.66, 6.41], [1.18, 9.43, 10.87]], "W": [[4.3, 3.96, 5.48], [4.1, 6.83, 4.92], [8.26, 10.31, 4.18], [7.03, 1.3, 10.45], [10.92, 2.98, 10.97], [6.18, 3.43, 8.71], [6.04, 10.7, 2.76], [6.35, 8.61, 0.15], [4.47, 10.99, 7.41], [7.68, 8.22, 9.38], [10.66, 9.03, 3.33], [1.78, 8.15, 4.44], [5.58, 3.41, 0.13], [9.75, 8.06, 7.58], [1.97, 5.63, 6.94], [9.53, 0.7, 0.07], [7.79, 5.61, 8.62], [6.94, 7.23, 6.66], [1.16, 4.26, 1.38], [9.23, 10.74, 8.51], [1.76, 5.16, 4.2], [2.36, 2.57, 3.6], [9.72, 3.08, 1.7], [0.07, 0.41, 10.11], [10.62, 10.28, 5.78], [3.31, 0.94, 5.37], [8.09, 3.84, 10.95], [0.9, 7.03, 0.13], [11.21, 6.71, 5.1], [10.07, 0.54, 3.16], [2.1, 9.3, 1.91], [5.43, 6.25, 1.2], [7.54, 1.53, 1.47], [2.74, 6.55, 2.1], [7.32, 4.49, 1.94], [5.52, 5.82, 10.1], [3.63, 8.01, 11.3], [4.8, 5.98, 7.47], [1.85, 2.47, 10.41], [9.0, 5.6, 5.9], [4.15, 4.48, 2.72], [3.37, 0.23, 2.49], [8.69, 10.12, 1.46], [5.27, 2.16, 3.14], [10.1, 7.78, 1.1], [0.75, 7.6, 9.03], [6.66, 5.88, 4.1], [4.29, 1.56, 9.8], [3.79, 9.96, 4.56], [11.48, 10.58, 1.15], [5.31, 10.71, 10.1], [6.73, 0.82, 7.85], [1.1, 11.11, 3.76], [7.66, 7.88, 2.47], [10.21, 9.29, 10.47], [7.27, 9.88, 7.01], [9.47, 5.74, 3.05], [6.4, 2.34, 5.64], [3.34, 3.97, 8.63], [8.79, 0.68, 5.98], [9.21, 1.8, 9.05], [4.62, 8.26, 2.65], [5.07, 8.3, 8.88], [3.17, 5.02, 11.43], [2.83, 8.29, 7.24], [3.31, 2.44, 0.96], [0.17, 1.4, 5.36], [7.91, 6.41, 0.03], [8.86, 3.2, 6.91], [0.68, 1.5, 1.38], [11.32, 4.03, 5.63], [10.06, 6.67, 10.05], [0.31, 3.0, 8.14], [8.77, 7.97, 4.97], [0.84, 5.04, 9.86], [2.63, 11.44, 11.29], [0.54, 10.13, 8.28], [9.02, 3.11, 4.29], [2.07, 0.95, 8.0]]}}, "density": {"method": "The volume that VASP's r²SCAN gave after the learned potential's quench.", "known_error": "Against 31 measured amorphous metals it was 3% high on average, and its root-mean-square error in a change was 9%.", "g_per_cm3": 16.2}, "resistivity": {"method": "Calculated by the Kubo–Greenwood formula, in r²SCAN without spin, by our plane-wave PAW DFT code, at 500 eV on a shifted 3×3×3 mesh. The formula's delta function is broadened to a half-width of 0.1 eV at 1/e of its height. The conductivity is averaged over the axes. The structure is VASP's relaxed one, with no thermal motion, so the temperature enters only by the Fermi function. Spin–orbit coupling, localisation beyond the cell, and a real sample's impurities, voids and surfaces are left out.", "known_error": "It narrowly missed our bar on 93 measured amorphous metals with under 40% of Mn, Fe and Co. It was about 10% low on average, and the root-mean-square error of the logarithm was 26% (32% among films), against 53% for one constant. By a split made afterwards, the 71 that are based on transition metals give 21% against 28%, with 83% of clearly different pairs in the right order, where our bar is 85%. All ten that measure over 300 µΩ cm came out at 0.4 to 0.7 of that. Only one of the 93 held nitrogen, and none was a boride or phosphide of an early transition metal.", "at_300_k_microohm_cm": 154.0, "at_other_broadenings_microohm_cm": {"0.05 eV": 158.0, "0.2 eV": 155.0, "0.4 eV": 145.0}, "notes_on_the_results": {"cautions": ["Among the checked alloys that were calculated at 100 to 200 µΩ cm, one constant did as well as this method (22%), so a small difference from another such alloy may not be real."]}}, "density_of_states": {"method": "Our sums over the same levels, in r²SCAN without spin, by our plane-wave PAW DFT code, each broadened by exp(−x²/s²) with s = 0.15 eV, and counting both spins.", "known_error": "It wasn't checked against measurements. A measured Sommerfeld coefficient is larger than the bare one, by the electrons' coupling to vibrations and spins.", "at_the_fermi_level_per_ev_and_atom": 0.57}, "run_times": ["r²SCAN ground state and Kubo–Greenwood sums in our DFT code (100 atoms): 127 s on 16 vCPUs (AMD EPYC)."]}